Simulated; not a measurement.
{"material": "amorphous B₅₈Si₂₄Y₁₈ oxide", "nominal_atomic_percent": {"B": 22.14, "O": 61.83, "Si": 9.16, "Y": 6.87}, "how_its_cells_were_made": "The learned potential PET-MAD-S 1.6 cooled 6 melts of about 100 atoms (starting temperature 3900 to 4300 K) at 110 to 120 K/ps, with its pressure corrected to DFT's, to 45% of their starting temperature, and then to 300 K in a few ps. VASP, in r²SCAN+rVV10 without spin, then relaxed each glass's atoms and volume at 0 K. Springs kept the hot anions from pairing. So fast a quench leaves more disorder than a real glass has, and the composition may really crystallise or unmix.", "caution": "Some of these results are doubtful; see the notes after them.", "cell": "Number 1 of 6. One cell's values scatter about the glass's.", "atoms_in_the_cell": {"B": 23, "O": 63, "Si": 9, "Y": 7}, "structure": {"method": "A learned potential's quench, last relaxed in r²SCAN+rVV10 by our DFT code.", "cubic_cell_side_angstrom": 10.801, "positions_angstrom": {"B": [[9.26, 0.4, 8.24], [9.26, 8.72, 3.8], [6.38, 9.27, 5.56], [1.38, 6.77, 2.59], [5.94, 10.76, 1.28], [3.3, 1.69, 3.99], [7.47, 3.28, 5.77], [5.35, 3.34, 6.79], [9.88, 0.31, 3.3], [2.31, 10.42, 4.68], [3.38, 10.61, 8.23], [5.67, 6.13, 3.19], [8.26, 6.52, 3.18], [0.89, 10.05, 7.88], [5.14, 2.18, 2.36], [9.95, 5.46, 7.43], [1.89, 9.89, 0.94], [2.63, 4.19, 7.57], [0.73, 3.78, 10.7], [2.27, 5.26, 0.8], [0.46, 3.79, 6.17], [1.29, 1.69, 5.33], [3.77, 6.4, 7.25]], "O": [[5.94, 9.07, 9.45], [2.22, 2.37, 4.5], [10.5, 3.65, 9.85], [4.13, 2.49, 3.27], [2.35, 9.12, 4.48], [2.03, 10.73, 8.24], [0.49, 2.34, 6.14], [3.44, 0.35, 4.19], [9.65, 9.8, 2.98], [9.64, 8.53, 5.05], [3.55, 5.18, 7.93], [5.44, 8.69, 4.85], [5.52, 5.28, 10.73], [9.2, 0.95, 4.28], [3.12, 6.69, 6.13], [4.13, 2.94, 10.46], [8.18, 10.35, 8.84], [8.01, 9.03, 0.32], [2.07, 6.25, 3.64], [1.73, 4.7, 10.47], [10.75, 1.01, 2.52], [6.54, 0.38, 0.12], [3.39, 4.76, 1.41], [9.01, 5.54, 8.48], [9.57, 3.38, 2.72], [4.38, 3.22, 5.94], [7.8, 3.54, 9.89], [5.73, 9.45, 1.56], [8.42, 7.89, 3.03], [1.81, 4.39, 6.5], [5.5, 0.88, 2.24], [2.95, 10.03, 1.59], [7.29, 1.93, 5.8], [5.2, 5.39, 4.15], [7.2, 10.23, 5.02], [2.64, 3.01, 8.25], [1.29, 0.32, 5.25], [0.84, 9.7, 0.29], [4.83, 7.1, 7.87], [5.29, 3.01, 8.16], [10.33, 6.6, 6.8], [10.51, 10.45, 8.48], [4.05, 9.57, 7.66], [7.06, 6.01, 2.76], [6.59, 4.01, 6.56], [1.6, 6.36, 1.28], [8.92, 6.41, 0.52], [5.61, 3.25, 1.68], [9.04, 0.14, 6.77], [4.09, 0.82, 8.84], [9.31, 5.82, 3.62], [9.21, 1.72, 8.62], [6.61, 8.91, 6.92], [0.46, 7.73, 2.79], [0.83, 8.97, 7.07], [10.3, 4.2, 7.12], [9.31, 1.89, 0.52], [7.26, 6.88, 9.45], [4.99, 7.02, 2.38], [0.82, 3.06, 1.09], [0.21, 4.32, 4.8], [9.87, 7.84, 9.42], [8.38, 3.9, 5.03]], "Si": [[8.19, 0.61, 5.51], [9.6, 4.28, 4.05], [3.98, 2.41, 8.95], [9.15, 2.7, 9.89], [8.86, 6.63, 9.71], [4.7, 4.1, 0.64], [10.29, 2.35, 1.71], [5.36, 8.65, 7.97], [7.22, 9.96, 10.06]], "Y": [[10.03, 8.35, 0.94], [6.58, 7.33, 0.77], [6.65, 4.86, 8.82], [1.06, 7.49, 5.33], [9.43, 8.66, 7.37], [3.26, 4.66, 4.6], [4.24, 8.94, 3.14]]}}, "density": {"method": "The volume that VASP's r²SCAN+rVV10 gave after the learned potential's quench.", "known_error": "It was 4% from the measured density (root mean square) in 45 oxide glasses and dense films.", "g_per_cm3": 2.81}, "thermal_conductivity": {"method": "Calculated by the harmonic theory of Allen and Feldman, in r²SCAN+rVV10 without spin, by our plane-wave PAW DFT code. That relaxed the cell's atoms again at its volume, to 0.003 eV/Å, and found its force constants by perturbation theory, at 500 eV and Γ. They were interpolated to 4×4×4 wavevectors, with the long-ranged forces of the Born charges. A mode's diffusivity sums its couplings to the others by the heat flux, and we gave that sum's delta function a Gaussian's standard deviation of 1.6 meV, which is four spacings of the lower half of the modes. The modes have Bose–Einstein statistics, and the structure is frozen at every temperature. Anharmonicity, the long free paths of sound waves, any electrons' heat and a film's interfaces are left out.", "known_error": "It usually reads low, and it failed its check on films. For about 55 bulk oxide glasses at room temperature, it gave a median 0.8 of the measured value, and 0.65 to 1.1 for eight in ten. About a quarter of those were measured as diffusivities, which we multiplied by our own heat capacities. For 19 oxide and nitride films the median was 0.8 too, but that range was 0.5 to 1.6, and it predicted the changes between one laboratory's films no better than assuming none. In–Zn and In–Ga–Zn oxides read 0.45 to 0.75, and no oxide of Hf or Zr could be checked. Other temperatures are nearly unchecked, and the cold values can be much lower still, as Si₃N₄'s was at 100 K.", "at_300_k_w_per_m_k": 0.68, "along_x_y_and_z_at_300_k_w_per_m_k": [0.666, 0.725, 0.65], "by_temperature_w_per_m_k": {"100 K": 0.354, "150 K": 0.478, "200 K": 0.566, "250 K": 0.63, "300 K": 0.68, "400 K": 0.753, "500 K": 0.803, "600 K": 0.838}}, "dielectric_response": {"method": "Perturbation theory in r²SCAN+rVV10 by our DFT code, on a shifted 2×2×2 mesh, with the ions' part from the harmonic modes at Γ. One soft mode can dominate that part in a cell.", "known_error": "These weren't themselves checked against measurements. In 356 oxide cells both constants were a median 2% above those of a method in VASP, whose static constant erred by about 25% against measured oxides. That one was 1.6 to 1.8 times too high for five of nine films with much La or Zr, and only 0.4 to 0.6 of the four highest measured constants, those of Nb₂O₅, SrTa₂O₆, LaLuO₃ and a bismuth borate.", "electronic_dielectric_constant": 2.57, "static_dielectric_constant": 6.18, "mean_born_charges_e": {"B": 2.26, "O": -1.7, "Si": 3.31, "Y": 3.64}}, "notes_on_the_results": {"caution": ["In this cell, as last relaxed in r²SCAN+rVV10 by our DFT code, boron has only two neighbours within 2 Å at 1 of 23 sites. The learned potential's fast quench often leaves such atoms, which a real glass needn't have. In r²SCAN+rVV10, cells with them typically have a harmonic mode at 1,800 to 2,100 cm⁻¹, which cells without them lack."]}, "run_times": ["r²SCAN+rVV10 relaxation, perturbation theory with a field and Allen–Feldman sums in our DFT code (102 atoms): 479 s on 16 vCPUs (AMD EPYC)."]}